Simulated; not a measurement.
{"property": "core-level binding energies and their shifts (XPS)", "surface": "bare monoclinic ZrO₂(-111)", "species": "HfCp(NMe2)3 ((cyclopentadienyl)tris(dimethylamido)hafnium), adsorbed whole. Its Hf is bonded to 2 O of the surface; 2 of its N are each bonded to 1 Zr of the surface; 1 of its H is bonded to 1 Zr of the surface; 1 of its C is bonded to 1 Zr of the surface.", "structure_from": "r²SCAN+rVV10 in our DFT code relaxed it, after a search with a learned potential. It's the lowest structure found in which the adsorbate stays whole, and its reactions, which may lead lower, weren't searched for. In that functional it lies at -2.69 eV from the clean slab and the free adsorbate.", "series": ["Core levels after adsorption of compounds of Hf on bare monoclinic ZrO₂(-111), changing the ligands", "Core levels after adsorption of HfCp(NMe2)3 on bare oxides, changing the oxide", "Core levels after adsorption of HfCp(NMe2)3 on monoclinic ZrO₂(-111), changing how the surface is ended"], "slab": "The slab was cut from the bulk crystal, with 3 trilayers, of which the lowest is held. Its back is bare and relaxed. Here its cell has 72 O, 36 Zr, Hf, 11 C, 23 H and 3 N in all, on 1.33 nm², which makes 0.75 of the added species per nm².", "definition": "A binding energy is the energy that takes one electron out of that atom's core shell, with the other electrons relaxed and the nuclei held, as in the main line of an X-ray photoelectron spectrum (XPS). It counts from the clean face's vacuum level, with the substrate's own lines held where they are on the clean face, as spectra are aligned in practice. A measured spectrum counts from the sample's Fermi level, and so lies several eV lower, so it's the distances between the lines here, the substrate's included, that compare with one. A shift is this line less the other, so that a positive one is a higher binding energy. Its initial-state part is the change in the depth of the shell's Kohn–Sham level without a hole, and its final-state part is the rest, which is negative where the hole is better screened. Satellites, multiplets and vibrations are left out.", "method": "Plane-wave PAW DFT in VASP 6.6.1, in r²SCAN, HSE06 and PBEsol, all on that one structure, with a cutoff of 450 eV, real-space projectors, Gaussian smearing of 0.05 eV, the Γ point, and the Coulomb kernel cut off across the vacuum. The PAW files are O, Zr_sv, Hf_sv_GW, C, H and N_GW. Each energy is the difference of two self-consistent total energies, with and without the hole (ΔSCF). The hole is spherical and has no spin, and the rest of the core is frozen. The runs have no spin. The electron leaves the slab. Our own classical correction turns the thin slab, with a hole in every cell, into a thick solid with one hole. It treats the hole as a charge in a layered dielectric (after Komsa and Pasquarello, Phys. Rev. Lett. 110, 095505, 2013), whose permittivity is the slab's own answer to a field in r²SCAN. With a hole the bands' fillings are held, with few or no empty bands, so VASP's warnings of too few bands and of their order are expected. The energy is minimised until a step gains under 3 meV, or for at most 16 steps (twice, if those still gain over 30), in PBEsol from the ground state's orbitals, and then in each other functional from the last one's. That aims at the state which grows out of the ground state, though where the hole pulls an empty level down, electrons can drift into it. Charges are Bader's, from critic2, and count the hole's own. They're only a rough guide to a shift, since a hole makes its atom's basin swell, and the border between two atoms of one element moves easily. So a species' gain of Bader electrons overstates what the hole draws from the slab, most of all where its atom is bonded to the surface. A bond here is a distance within about 0.4 Å of the sum of two covalent radii.", "scale": "The calculation gives only differences, so each functional is made to match one measured line of each element, which no shift depends on: Hf 4f7/2 at 14.2 eV from the Fermi level in hafnium (as given by the X-Ray Data Booklet), with HSE06 made to match r²SCAN on HfCl4 gas instead; N 1s at 405.52 eV in NH3 gas (as given by Jana and Herbert, 2023); C 1s at 290.84 eV in CH4 gas (as given by Wang and Chong, 2025); Zr 3d5/2 at 178.8 eV from the Fermi level in zirconium (as given by the X-Ray Data Booklet), with HSE06 made to match r²SCAN on ZrCl4 gas instead; O 1s at 539.9 eV in H2O gas (as given by Ozaki et al., 2016). ", "known_errors": "Our lab check was on OH, water and small molecules on oxides, half of them on TiO₂. r²SCAN missed 14 measured shifts between two lines of one element in one sample by 0.30 eV on average, or 11% of their mean size (HSE06 by 0.31 eV and PBEsol by 0.29 eV), and by 1.1 at most, and had the right sign in 14 of the 14 of 0.2 eV or more. It missed 4 distances between lines of unlike elements by 0.34 eV on average, or 0.16% (HSE06 by 0.26 eV and PBEsol by 0.53 eV), and by 0.5 at most. That met our own marks. It had no case like this one, with such a species on this sort of substrate, so these values' errors may be larger. A transition metal's own line in a compound is less sure: r²SCAN missed 6 measured shifts of Ti, Cr, Fe and Co between gases by 0.45 eV on average, or 18% (HSE06 by 0.30 eV). The scale of Hf and Zr is set in a metallic crystal, and carries over to other materials less well. On such scales r²SCAN's binding energies of gases were off from measurements by -0.1 to +0.1 eV for Sn, -1.2 to -0.3 eV for Ti, -1.1 to -0.3 eV for Cr, +0.3 to +0.4 eV for Fe and +0.2 to +0.9 eV for Co (at most 0.3%), and no other element was tested. A distance between such a line and another element's has that error too, and shifts between like compounds should be surer. On the molecules by which we chose the PAW files, r²SCAN's shifts differed on average from those of all-electron PySCF, whose whole core relaxes, by 0.04 eV for Hf (2%; 3 molecules; 0.25 eV in the final-state part alone), 0.04 eV for N (1%; 8 molecules; 0.02 eV in the final-state part alone), 0.05 eV for C (1%; 10 molecules; 0.03 eV in the final-state part alone), 0.05 eV for Zr (2%; 4 molecules; 0.05 eV in the final-state part alone) and 0.03 eV for O (2%; 8 molecules; 0.05 eV in the final-state part alone). In tests on a few insulators and semiconductors, a line moved by 0.03 eV on average and 0.16 at most with the holes twice as far apart, at the same coverage (21 holes, in PBEsol); by 0.03 eV on average and 0.10 at most with a thicker slab (9 holes, in PBEsol); by 0.01 eV on average and 0.08 at most with a finer k-mesh (15 holes, in PBEsol); by 0.03 eV on average and 0.13 at most with a cutoff of 600 eV and exact projectors (9 holes, in r²SCAN). Between our thin slabs of one compound, the distance of the substrate's own lines from each other varies by up to about 0.4 eV (0.7 in SrTiO₃). No shift of a surface species from a free molecule was checked against measurements, and such a one also has the error of the face's vacuum level. The lines are for this coverage, and include the field of the species in the other cells. In three PBEsol tests outside metals, a quarter of the coverage moved a line by 0.14 to 0.37 eV, or 14 to 27% of the species' change to the vacuum level. A line also depends on its structure: bonds 0.02 Å shorter moved one molecule's Hf 4f by 0.22 eV.", "not_calculated": "The lines of 1 further sort of atom in or beside the species.", "substrate": {"about": "Its own lines are of a hole on one atom near the clean slab's middle, which is only 4 Å under its outermost atoms, moved by their initial-state shifts to the mean of that element's atoms there.", "binding_energy_eV": {"Zr 3d5/2": {"r²SCAN": 186.73, "HSE06": 186.76, "PBEsol": 186.43}, "O 1s": {"r²SCAN": 535.15, "HSE06": 535.18, "PBEsol": 535.34}}, "standard_deviation_of_those_atoms'_levels_in_r²SCAN_eV": {"Zr": 0.09, "O": 0.29}, "electronic_permittivity_in_the_slab's_middle_in_r²SCAN": 4.9, "change_of_the_vacuum_level_from_the_clean_face's_in_r²SCAN_eV": -0.58}, "lines": [{"line": "Hf 4f7/2", "atom": "Hf1", "which_is": "Hf in HfCp(NMe2)3, bonded to 3 N and 5 C, and to 2 O of the surface", "atoms_like_it_with_itself": 1, "bond_lengths_ang": {"N": [2.12, 2.29, 2.37], "C": [2.57, 2.59, 2.59, 2.61, 2.62], "surface O": [2.17, 2.4]}, "height_over_the_clean_face's_outermost_heavy_atom_ang": 1.7, "binding_energy_eV": {"r²SCAN": 21.11, "HSE06": 21.06, "PBEsol": 20.8}, "shifts": [{"from": "free HfCp(NMe2)3's Hf bonded to 3 N and 5 C", "eV": {"r²SCAN": 0.66, "HSE06": 0.67, "PBEsol": 0.63}, "initial-state_part_in_r²SCAN_eV": 1.72, "final-state_part_in_r²SCAN_eV": -1.06}], "in_r²SCAN": {"bader_charge_without_and_with_the_hole_e": [2.42, 2.37], "species'_gain_of_bader_electrons_with_the_hole": 0.29, "correction_for_the_hole's_images_already_included_eV": 2.71}}, {"line": "N 1s", "atom": "N2", "which_is": "N in HfCp(NMe2)3, bonded to 2 C and Hf, and to Zr of the surface", "atoms_like_it_with_itself": 2, "bond_lengths_ang": {"C": [1.46, 1.47], "Hf": [2.29], "surface Zr": [2.33]}, "height_over_the_clean_face's_outermost_heavy_atom_ang": 1.4, "binding_energy_eV": {"r²SCAN": 402.79, "HSE06": 402.87, "PBEsol": 402.98}, "shifts": [{"from": "free HfCp(NMe2)3's N bonded to 2 C and Hf (the mean of 3 such atoms, at 402.88 eV in r²SCAN, which lie from 402.71 to 402.98)", "eV": {"r²SCAN": -0.09, "HSE06": -0.01, "PBEsol": -0.1}, "initial-state_part_in_r²SCAN_eV": 1.02, "final-state_part_in_r²SCAN_eV": -1.11}], "in_r²SCAN": {"bader_charge_without_and_with_the_hole_e": [-1.29, -1.21], "species'_gain_of_bader_electrons_with_the_hole": 0.22, "range_of_the_like_atoms'_initial-state_shifts_from_this_one_eV": [0.0, 0.23], "correction_for_the_hole's_images_already_included_eV": 2.62}}, {"line": "C 1s", "atom": "C3", "which_is": "C in HfCp(NMe2)3, bonded to 3 H and N, and to Zr of the surface", "atoms_like_it_with_itself": 1, "bond_lengths_ang": {"H": [1.09, 1.1, 1.11], "N": [1.46], "surface Zr": [2.87]}, "height_over_the_clean_face's_outermost_heavy_atom_ang": 1.2, "binding_energy_eV": {"r²SCAN": 290.72, "HSE06": 290.79, "PBEsol": 290.66}, "shifts": [{"from": "free HfCp(NMe2)3's C bonded to 3 H and N", "eV": {"r²SCAN": -0.03, "HSE06": 0.02, "PBEsol": -0.07}, "initial-state_part_in_r²SCAN_eV": 1.35, "final-state_part_in_r²SCAN_eV": -1.38}], "in_r²SCAN": {"bader_charge_without_and_with_the_hole_e": [0.3, -0.78], "species'_gain_of_bader_electrons_with_the_hole": 0.16, "correction_for_the_hole's_images_already_included_eV": 2.57}}, {"line": "N 1s", "atom": "N4", "which_is": "N in HfCp(NMe2)3, bonded to 2 C and Hf", "atoms_like_it_with_itself": 1, "bond_lengths_ang": {"C": [1.45, 1.46], "Hf": [2.12]}, "height_over_the_clean_face's_outermost_heavy_atom_ang": 2.3, "binding_energy_eV": {"r²SCAN": 402.5, "HSE06": 402.49, "PBEsol": 402.72}, "shifts": [{"from": "free HfCp(NMe2)3's N bonded to 2 C and Hf (the mean of 3 such atoms, at 402.88 eV in r²SCAN, which lie from 402.71 to 402.98)", "eV": {"r²SCAN": -0.38, "HSE06": -0.38, "PBEsol": -0.36}, "initial-state_part_in_r²SCAN_eV": 0.74, "final-state_part_in_r²SCAN_eV": -1.12}], "in_r²SCAN": {"bader_charge_without_and_with_the_hole_e": [-1.24, -1.18], "species'_gain_of_bader_electrons_with_the_hole": 0.19, "correction_for_the_hole's_images_already_included_eV": 2.71}}, {"line": "C 1s", "atom": "C5", "which_is": "C in HfCp(NMe2)3, bonded to 3 H and N", "atoms_like_it_with_itself": 5, "bond_lengths_ang": {"H": [1.08, 1.1, 1.1], "N": [1.47]}, "height_over_the_clean_face's_outermost_heavy_atom_ang": 1.9, "binding_energy_eV": {"r²SCAN": 290.24, "HSE06": 290.27, "PBEsol": 290.22}, "shifts": [{"from": "free HfCp(NMe2)3's C bonded to 3 H and N", "eV": {"r²SCAN": -0.51, "HSE06": -0.5, "PBEsol": -0.51}, "initial-state_part_in_r²SCAN_eV": 0.69, "final-state_part_in_r²SCAN_eV": -1.2}], "in_r²SCAN": {"bader_charge_without_and_with_the_hole_e": [0.32, -0.78], "species'_gain_of_bader_electrons_with_the_hole": 0.16, "range_of_the_like_atoms'_initial-state_shifts_from_this_one_eV": [-0.15, 0.39], "correction_for_the_hole's_images_already_included_eV": 2.64}}, {"line": "C 1s", "atom": "C6", "which_is": "C in HfCp(NMe2)3, bonded to H, 2 C and Hf", "atoms_like_it_with_itself": 5, "bond_lengths_ang": {"H": [1.08], "C": [1.4, 1.42], "Hf": [2.57]}, "height_over_the_clean_face's_outermost_heavy_atom_ang": 3.1, "binding_energy_eV": {"r²SCAN": 289.51, "HSE06": 289.59, "PBEsol": 289.59}, "shifts": [{"from": "free HfCp(NMe2)3's C bonded to H, 2 C and Hf", "eV": {"r²SCAN": -0.42, "HSE06": -0.44, "PBEsol": -0.39}, "initial-state_part_in_r²SCAN_eV": 0.53, "final-state_part_in_r²SCAN_eV": -0.95}], "in_r²SCAN": {"bader_charge_without_and_with_the_hole_e": [-0.25, -1.28], "species'_gain_of_bader_electrons_with_the_hole": 0.18, "range_of_the_like_atoms'_initial-state_shifts_from_this_one_eV": [-0.03, 0.05], "correction_for_the_hole's_images_already_included_eV": 2.82}}, {"line": "Zr 3d5/2", "atom": "Zr7", "which_is": "surface Zr bonded to 6 O, and to C of the species", "atoms_like_it_with_itself": 1, "bond_lengths_ang": {"O": [2.07, 2.09, 2.12, 2.13, 2.13, 2.15], "species C": [2.87]}, "height_over_the_clean_face's_outermost_heavy_atom_ang": -1.5, "binding_energy_eV": {"r²SCAN": 186.7, "HSE06": 186.76, "PBEsol": 186.37}, "shifts": [{"from": "the substrate's own line", "eV": {"r²SCAN": -0.03, "HSE06": 0.0, "PBEsol": -0.05}, "initial-state_part_in_r²SCAN_eV": -0.03, "final-state_part_in_r²SCAN_eV": 0.0}], "in_r²SCAN": {"bader_charge_without_and_with_the_hole_e": [2.61, 2.64], "correction_for_the_hole's_images_already_included_eV": 2.35}}, {"line": "O 1s", "atom": "O8", "which_is": "surface O bonded to 3 Zr, and to Hf of the species", "atoms_like_it_with_itself": 1, "bond_lengths_ang": {"Zr": [2.25, 2.28, 2.32], "species Hf": [2.4]}, "height_over_the_clean_face's_outermost_heavy_atom_ang": -0.3, "binding_energy_eV": {"r²SCAN": 534.94, "HSE06": 534.95, "PBEsol": 535.13}, "shifts": [{"from": "the substrate's own line", "eV": {"r²SCAN": -0.2, "HSE06": -0.23, "PBEsol": -0.21}, "initial-state_part_in_r²SCAN_eV": -0.11, "final-state_part_in_r²SCAN_eV": -0.09}], "in_r²SCAN": {"bader_charge_without_and_with_the_hole_e": [-1.37, -0.84], "correction_for_the_hole's_images_already_included_eV": 2.45}}, {"line": "Zr 3d5/2", "atom": "Zr9", "which_is": "surface Zr bonded to 6 O and H", "atoms_like_it_with_itself": 1, "bond_lengths_ang": {"O": [2.05, 2.09, 2.11, 2.16, 2.16, 2.25], "H": [2.34]}, "height_over_the_clean_face's_outermost_heavy_atom_ang": -1.3, "doubt": "Its energy was slow to settle, probably as electrons drifted into a level that the hole pulls down. So every functional's value may include some or all of that transfer, and a measured line may be split, or lie higher. ", "binding_energy_eV": {"r²SCAN": 186.89, "HSE06": 187.01, "PBEsol": 186.55}, "shifts": [{"from": "the substrate's own line", "eV": {"r²SCAN": 0.16, "HSE06": 0.25, "PBEsol": 0.12}, "initial-state_part_in_r²SCAN_eV": 0.27, "final-state_part_in_r²SCAN_eV": -0.11}], "in_r²SCAN": {"bader_charge_without_and_with_the_hole_e": [2.62, 2.61], "correction_for_the_hole's_images_already_included_eV": 2.41}}, {"line": "Zr 3d5/2", "atom": "Zr10", "which_is": "surface Zr bonded to 6 O, and to N of the species", "atoms_like_it_with_itself": 2, "bond_lengths_ang": {"O": [2.08, 2.09, 2.17, 2.19, 2.21, 2.28], "species N": [2.33]}, "height_over_the_clean_face's_outermost_heavy_atom_ang": -0.9, "binding_energy_eV": {"r²SCAN": 186.43, "HSE06": 186.45, "PBEsol": 186.13}, "shifts": [{"from": "the substrate's own line", "eV": {"r²SCAN": -0.3, "HSE06": -0.31, "PBEsol": -0.29}, "initial-state_part_in_r²SCAN_eV": -0.26, "final-state_part_in_r²SCAN_eV": -0.04}], "in_r²SCAN": {"bader_charge_without_and_with_the_hole_e": [2.63, 2.65], "range_of_the_like_atoms'_initial-state_shifts_from_this_one_eV": [0.0, 0.21], "correction_for_the_hole's_images_already_included_eV": 2.41}}], "agreement_of_the_functionals": {"shifts_whose_sign_they_agree_on": 7, "shifts_whose_sign_they_disagree_on": 0, "other_shifts_within_0.1_eV_of_zero_in_one_or_more": 3, "their_mean_span": "0.05 eV, or 19% of the shifts' mean size"}, "clean_face's_top_atoms'_binding_energies_in_r²SCAN_eV": ["O bonded to 2 Zr, 0.0 Å deep: 534.21", "Zr bonded to 6 O, 1.4 Å deep: 186.75", "O bonded to 3 Zr, 0.4 Å deep: 534.88", "Zr bonded to 7 O, 1.4 Å deep: 186.50", "O bonded to 4 Zr, 2.1 Å deep: 535.05", "O bonded to 3 Zr, 0.9 Å deep: 534.73", "O bonded to 3 Zr, 2.5 Å deep: 534.99"], "structure": {"about": "In Å, with z along the outward normal. The atoms with lines are numbered, and the rest of the species and the slab's nearest atoms follow.", "cell_ang": [[11.97, 0.0, 0.0], [-4.981, 11.115, 0.0], [0.0, 0.0, 24.0]], "atoms": ["Hf1 0.00 0.00 0.00", "N2 -0.47 2.22 -0.30", "C3 1.62 -2.77 -0.54", "N4 -1.98 -0.49 0.59", "C5 -0.54 -3.23 0.17", "C6 2.15 -0.43 1.33", "Zr7 2.45 -3.39 -3.22", "O8 -1.20 -0.05 -2.07", "Zr9 -3.19 0.29 -3.07", "Zr10 -0.19 1.92 -2.60", "C 0.79 1.17 2.19", "C 0.30 -0.08 2.60", "C 1.13 -1.08 2.06", "C 1.95 0.95 1.42", "H 0.36 2.12 2.47", "H -0.56 -0.22 3.23", "H 1.03 -2.14 2.23", "H 2.97 -0.91 0.81", "H 2.57 1.70 0.94", "C -2.40 -1.24 1.78", "C -3.19 -0.29 -0.18", "H -2.92 -0.59 2.50", "H -3.10 -2.04 1.51", "H -1.57 -1.71 2.28", "H -3.16 0.65 -0.75", "H -3.46 -1.14 -0.83", "H -4.07 -0.15 0.48", "N 0.26 -2.27 -0.62", "H 2.34 -2.08 -1.00", "H 1.97 -2.91 0.49", "H 1.70 -3.79 -0.97", "H -0.26 -3.22 1.23", "H -1.60 -3.02 0.09", "H -0.36 -4.26 -0.17", "C 0.50 3.25 0.06", "C -1.76 2.69 0.22", "H 0.23 4.21 -0.41", "H 0.51 3.45 1.14", "H 1.50 2.99 -0.26", "H -2.61 2.22 -0.27", "H -1.88 3.77 0.04", "H -1.85 2.50 1.29", "O -5.15 -0.23 -2.71", "O 0.49 -3.98 -2.92", "O 1.21 3.45 -2.72", "O 0.87 1.05 -4.18", "O -2.71 -1.67 -3.59", "O 2.87 -5.37 -3.75", "O -1.97 1.84 -3.82", "O 2.10 -3.45 -5.31", "O 3.69 -1.80 -3.88", "O 1.29 -1.60 -3.15", "O 4.35 -3.81 -2.31", "O -3.58 0.22 -5.19", "O -4.33 2.11 -2.81", "O 1.32 0.65 -1.60", "O -1.26 3.81 -2.34", "Zr -0.68 -2.20 -2.79", "O -4.89 -2.79 -1.73", "O -1.94 -3.78 -2.21", "Zr -0.04 5.31 -2.95", "Zr -0.79 -5.62 -2.67", "O 0.77 -6.44 -1.76", "Zr 2.50 0.06 -3.20", "O 4.37 0.00 -2.15", "Zr 3.23 -5.31 -5.82"]}, "run_times": ["the ground state of a slab in VASP, in PBEsol and then r²SCAN and then HSE06, with its answer to a field (146 atoms): 4,340 s on 16 vCPUs (Intel Xeon).", "a core hole of a slab in VASP, in PBEsol and then r²SCAN and then HSE06, 10 runs (146 atoms): 2,095 to 3,740 s each on 16 vCPUs (AMD EPYC, Intel Xeon)."]}